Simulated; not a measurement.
{"formula": "RbMgF3", "space_group": "Pm-3m", "property": "band gap's change with temperature", "method": {"name": "the non-adiabatic theory of Allen, Heine and Cardona, with r²SCAN's electrons and harmonic phonons from displaced atoms in a supercell, and a learned potential's thermal expansion", "program": "VASP 6.6.1, with our DFT code for the Born charges, the electronic permittivity and the expansion's effect on the gap; UPET 0.3.1 for the learned potentials; phonopy 4.13.0 to test the phonons; and our own scripts for the force constants, the longest polar waves, Fröhlich's estimate and the expansion", "known_error": "In our tests on tetrahedral group IV, III–V and II–VI semiconductors, 12 slopes near 300 K were typically 12% off measurement, mostly too gentle, and 15 zero-point shifts 40% off (most against the values in Miglio et al., arXiv:2011.12765), mostly too large in size, but other crystals may err far more: in LiH the method missed nearly all of the gap's measured fall from 0 to 300 K."}, "notes": ["Each shift, and each change of the cell, is from the static crystal, whose atoms are at rest. A band edge's shift is positive upward in energy. The edges' wave vectors are the ground state's, and a real or warm crystal may order its valleys otherwise. Excitons, spin–orbit coupling and the phonons' anharmonicity are left out.", "The thermal expansion is by the quasi-harmonic approximation to first order, in the learned potential PET-OMAD, on a structure that the potential relaxed and DFT didn't. Its strains are put on the cell that is given, and DFT gives their effect on the gap.", "Such potentials' expansions are typically 10 to 20% off measurement, and sometimes far more.", "The phonons were calculated in one supercell, of 80 atoms and with one wave vector for its electrons, and interpolated to a mesh of 24×24×24, with a correction for longer polar waves.", "A broadening of the levels by 20 meV leaves the polar phonons' part of the slope unsure by about 20%, and usually too steep.", "Fröhlich's binding, αħω, is what the field of the polar phonons alone would give a carrier at its band edge, and is only for comparison. Its mass is the square of the mean of √m over directions and over the edge's bands, a polar phonon's energy from the edge.", "The gap at 300 K is the ground state's gap plus the shift, so it has that gap's error.", "The remaining notes are on the crystal's structure and ground state.", "The gap of a halide in r²SCAN is typically 25 to 35% too narrow, by our tests."], "caution": "Some of these results are doubtful; see the notes after them.", "values": {"slope_at_300_K_meV_per_K": -1.89, "zero_point_shift_meV": -825, "shift_at_300_K_meV": -1147, "change_from_0_to_300_K_meV": -322, "band_gap_at_300_K_in_r²SCAN_eV": 7.17, "by_vibrations_at_a_fixed_lattice": {"slope_at_300_K_meV_per_K": -1.39, "zero_point_shift_meV": -725, "shift_at_300_K_meV": -948}, "by_thermal_expansion": {"slope_at_300_K_meV_per_K": -0.5, "zero_point_shift_meV": -101, "shift_at_300_K_meV": -198}, "valence_edge_at_a_fixed_lattice": {"at": "R", "slope_at_300_K_meV_per_K": 0.85, "zero_point_shift_meV": 493, "shift_at_300_K_meV": 628}, "conduction_edge_at_a_fixed_lattice": {"at": "Γ", "slope_at_300_K_meV_per_K": -0.54, "zero_point_shift_meV": -231, "shift_at_300_K_meV": -320}, "frohlich_coupling": {"hole": 10, "electron": 3.4}, "frohlich_binding_meV": {"hole": 529, "electron": 174}, "frohlich_mass_m_e": {"hole": 4.4, "electron": 0.48}, "mean_electronic_permittivity": 2.1, "mean_static_permittivity": 5.9, "mean_polar_phonon_meV": 52, "mean_phonon_meV": 31, "rms_displacement_along_one_axis_pm": {"F": {"0 K": 6.2, "300 K": 9.5}, "Mg": {"0 K": 5.0, "300 K": 7.6}, "Rb": {"0 K": 4.4, "300 K": 9.3}}, "volume_change_in_a_learned_potential_percent": {"0 K": 1.19, "300 K": 2.38}}, "structure": {"cell": {"a": 4.06}, "sites": [["Rb", "1a", 0, 0, 0], ["Mg", "1b", 0.5, 0.5, 0.5], ["F", "3c", 0, 0.5, 0.5]], "relaxed_in": "r²SCAN", "starting_structure": "a calculated one from the Materials Project"}, "ground_state": {"method": "r²SCAN", "program": "our DFT code", "energy_above_hull_meV_per_atom": 0, "band_gap_eV": 8.32, "magnetic_order": "none"}, "notes_on_the_results": {"notes": ["A second learned potential, PET-MAD, gives its own expansion, likewise of a structure that it relaxed, which moves the gap by −111 meV at 0 K and −209 meV at 300 K, with a slope of −0.518 meV/K.", "Halving that mesh moves the shifts at 0 and 300 K by 14 and 6 meV, and the slope by 0.06 meV/K.", "A hole couples so strongly that it may well trap itself, which this theory leaves out.", "In VASP's runs for the vibrations, the gap between the wave vectors of the ground state's edges is 8.31 eV before any shift."]}, "run_times": {"this_property": ["Our DFT code, r²SCAN single point, 8 runs (5 atoms): from 4 s (128 k-points) to 5 s (9×9×9 k-mesh) on 4 vCPUs (AMD EPYC), summing to 34 s.", "Our DFT code, r²SCAN DFPT permittivity and Born charges with their ground state (5 atoms, 128 k-points, further k-points of its own for the field's response): 8 s on 4 vCPUs (AMD EPYC).", "The learned potential PET-OMAD, relaxation, and quasi-harmonic phonons in supercells (5-atom unit cell): 27 s on 4 vCPUs (Intel Xeon).", "Our DFT code, r²SCAN single point with band energies, 7 runs (5 atoms, 128 k-points, bands at 20 k-points): 4 s each on 4 vCPUs (AMD EPYC), summing to 28 s.", "The learned potential PET-MAD, relaxation, and quasi-harmonic phonons in supercells (5-atom unit cell): 49 s on 4 vCPUs (Intel Xeon)."]}}